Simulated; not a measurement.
{"step": "Al(N(CH3)2)(C2H5)* → Al(C2H5)* + N(CH3)2*", "face": "γ-TiAl(110)", "about": "Part of a network of reactions for the thermal atomic layer deposition of TiAl on itself. The slab was cut from the crystal at rev-vdW-DF2's lattice (a = 2.808, c = 4.064 Å), and is 8.4 Å thick, with its lowest 57% of atoms held and Al outermost. Its indices are those of the usual four-atom cell, whose a is √2 times that one. In rev-vdW-DF2 it had the lowest surface energy, by only 1 to 3%, of 8 endings of 5 low-index faces that aren't polar, each in its smallest cell, at chemical potentials midway between those of the film's equilibria with its two neighbouring solids. In rev-vdW-DF2's tests of this slab with Cl, CO and an adatom, a finer k-mesh than the energies' moved an energy of adsorption by up to 0.02 eV (1.3%), a wider cell (where the site was the same) by 0.02 eV (1.4%), and more held layers by 0.09 eV (6.0%), where the percentages are of those energies' mean size. The film is taken to be this form of the crystal, though it may grow in another, or be amorphous. The clean slab has no moment in rev-vdW-DF2, but r²SCAN+rVV10 has a magnetic state that is 5 meV an atom lower, which isn't used.", "method": "Plane-wave PAW DFT in our DFT code. rev-vdW-DF2 made the structures and vibrations, from starts that learned potentials proposed, and r²SCAN+rVV10, optB88-vdW and RPBE are single points on those structures. optB88-vdW is close kin to rev-vdW-DF2, so their agreement shows little, and RPBE has no dispersion, so it binds large fragments too weakly. A star marks what is adsorbed. Each fragment is alone in its cell on a clean face, where a film that grows is crowded and rough. Energies are electronic, with no zero-point energy unless they say so. The slab is Al48Ti36, with its lowest 48 atoms held, in a cell of 1.37 nm² by 27.5 Å, with a dipole correction. Its k-mesh is 2×2 shifted for structures and 3×3 for energies, which are extrapolated from a Gaussian smearing of 0.2 eV. Each energy had a search for lower electronic states. rev-vdW-DF2's also tested for a magnet, and the other methods have spin only where it found one. Wavenumbers are with the slab held still, so by the reduced mass the stretch of a bond to one of its atoms is too low, by up to about half where that atom is much the lighter. Reactants and products are each at their lowest found, and apart, from runs that aren't among those timed here. Atoms count as bonded within 1.22 times the sum of their covalent radii plus 0.1 Å, and hollows of different stacking aren't told apart.", "search": "The learned potential PET-MAD began 18 scans and 40 guesses with the bonds half made, and refined the lowest, which it also tried at 24 other places. Another learned potential climbed from 32 copies of the lowest tops. DFT tried 4 of the lowest paths, and a lower one may exist. Moves between sites and conformers are taken to be faster than the step. One calculator jumped between all these structures, which is the likely cause of any warning on its trajectory's energy.", "known_errors": ["Against 15 barriers of small molecules on Ru, Rh, Ir and NiAl, derived from measurements (three are those of functionals that match molecular beams, one of them RPBE), the mean absolute error was 0.41 eV (46% of the mean size) in rev-vdW-DF2, 0.50 (55%) in r²SCAN+rVV10, 0.35 (39%) in optB88-vdW and 0.16 (18%) in RPBE. On average rev-vdW-DF2 put the 7 from the gas 0.56 eV (77%) too low, the 5 splittings on the surface 0.29 eV (31%) too low and the 3 recombinations 0.28 eV (22%) too high. In rev-vdW-DF2, 29 differences between them of over 0.2 eV (0.87 on average) were 58% off, and 86% had the right sign. So rev-vdW-DF2 missed our pass mark (0.2 eV and 25%, with differences under 50% off and 85% right in sign). RPBE met it. Trends between faces are barely tested. No measured case had a halogen, a precursor or a large ligand, or was on Mo or a silicide.", "In all 26 whole reactions that were checked against tabulated enthalpies (of metal halides, carbonyls and RuO₄), all four methods put the way from the gaseous precursor to the film too far uphill, by a mean 1.6 to 1.9 eV a molecule (47% to 57% of the mean size). Their spread doesn't show this error, and how it's shared among the steps is unknown.", "A random 162 steps were searched again on PET-MAD alone, about three times as hard and from another seed. In rev-vdW-DF2 its top was over 0.1 eV lower (about 14% of a typical barrier) in 24, and that much higher in 11. Only 10 of the lower ones were converged saddles that lead to the products, and those were at most 0.5 eV lower.", "As a test of the program alone, VASP made r²SCAN+rVV10 single points on the same structures for 1099 steps of smaller fragments without spin. Its barriers differed from our DFT code's by a mean 0.004 eV (0.6% of their mean size), and by at most 0.03."], "outcome": "The top is a saddle that was converged on DFT's forces, with a negative curvature along its mode. DFT relaxations from its two sides gave the structures before and after it. Those could stop at 0.05 eV/Å, so either may be a shelf and no true minimum.", "top_above_the_reactants_eV": {"rev-vdW-DF2": 0.72, "r²SCAN+rVV10": 0.8, "optB88-vdW": 0.72, "RPBE": 0.62, "range": "0.18 eV, 25% of their mean size (0.08 eV without RPBE)"}, "reaction_energy_eV": {"rev-vdW-DF2": 0.2, "r²SCAN+rVV10": 0.24, "optB88-vdW": 0.23, "RPBE": 0.14, "range": "0.10 eV, 49% of their mean size (0.04 eV without RPBE)", "signs": "agree"}, "rates": {"about": "By transition-state theory, at kT/h over the highest in free energy of the top and the two sides, with no tunnelling, diffusion or count of equivalent paths. Where two fragments meet, a constant is per site, and is to be multiplied by both coverages. The adsorbate's atoms vibrate harmonically on a rigid slab, with imaginary modes and those under 50 cm⁻¹ raised to that, which understates the entropy of what is loosely bound.", "°C": [200, 300, 400], "forward": {"rev-vdW-DF2_zero_point_change_to_the_top_eV": -0.04, "rev-vdW-DF2_prefactor_over_the_top_at_300_°C_per_s": "2.2e+13", "log10_rate_constant_per_s": {"rev-vdW-DF2": [6.0, 7.4, 8.3], "r²SCAN+rVV10": [5.2, 6.6, 7.7], "optB88-vdW": [6.0, 7.3, 8.3], "RPBE": [7.1, 8.2, 9.0], "range": [1.9, 1.6, 1.3], "range_without_RPBE": [0.8, 0.8, 0.6]}}, "backward": {"rev-vdW-DF2_zero_point_change_to_the_top_eV": -0.03, "rev-vdW-DF2_prefactor_over_the_top_at_300_°C_per_s": "6.8e+12", "log10_rate_constant_per_s": {"rev-vdW-DF2": [7.6, 8.6, 9.2], "r²SCAN+rVV10": [7.2, 8.2, 8.9], "optB88-vdW": [7.9, 8.8, 9.4], "RPBE": [8.1, 8.9, 9.5], "range": [0.9, 0.7, 0.6], "range_without_RPBE": [0.7, 0.6, 0.5]}}}, "in_rev-vdW-DF2": {"apart": {"Al(N(CH3)2)(C2H5)*": "Al to 4 Al and 1 Ti; N to 1 Al", "Al(C2H5)*": "Al to 4 Al and 1 Ti", "N(CH3)2*": "N to 2 Al"}, "along_the_path": {"before": {"eV_against_the_top_on_the_structures_mesh": -0.67, "parting_Al1–N13_Å": 2.02, "bonded": "Al to 4 Al and 1 Ti; N to 1 Al"}, "top": {"eV_against_the_top_on_the_structures_mesh": 0.0, "parting_Al1–N13_Å": 3.33, "bonded": "Al to 4 Al and 1 Ti; N to 1 Al"}, "after": {"eV_against_the_top_on_the_structures_mesh": -0.51, "parting_Al1–N13_Å": 3.94, "bonded": "Al to 4 Al and 2 Ti; N to 2 Al"}}, "at_the_top": {"bonds_to_the_slab_Å": {"Al1–Ti(s)": [2.59], "Al1–Al(s)": [2.71, 2.73, 2.97, 3.01], "N13–Al(s)": [1.87]}, "own_bonds_Å": {"Al1–C2": 1.99, "C2–C5": 1.54, "C9–N13": 1.45, "N13–C14": 1.46}, "bader_charge_e": -0.88, "bader_charges_e": {"Al1": 0.59, "C2": -0.66, "C5": 0.03, "C9": 0.34, "N13": -1.36, "C14": 0.33}, "work_function_eV": {"clean": 4.29, "with_it": 4.07}, "d_band_centre_of_the_bonded_atoms_when_clean_eV": 1.13, "largest_move_of_a_slab_atom_Å": 0.24, "wavenumbers_cm-1": "71i 36 58 71 86 93 116 138 183 194 217 231 235 258 274 286 486 585 596 898 932 935 979 1037 1064 1108 1137 1157 1209 1222 1363 1382 1393 1404 1411 1422 1435 1440 1450 1457 2848 2852 2881 2890 2916 2918 2954 2972 2973 2977 2982", "structure_Å": "Al1 0.00 0.00 1.23; C2 -0.07 -0.31 3.19; H3 0.95 -0.18 3.58; H4 -0.68 0.49 3.65; C5 -0.63 -1.69 3.58; H6 -0.06 -2.51 3.11; H7 -0.60 -1.85 4.67; H8 -1.68 -1.80 3.26; C9 3.33 2.26 2.84; H10 4.16 1.79 2.28; H11 3.69 3.23 3.23; H12 3.11 1.62 3.72; N13 2.16 2.42 1.99; C14 1.07 3.03 2.73; H15 0.81 2.43 3.63; H16 1.33 4.04 3.09; H17 0.17 3.12 2.10; Ti(s) 0.07 0.43 -1.32; Al(s) -2.19 -0.98 -0.03; Al(s) 2.21 -1.01 -0.02; Al(s) -2.08 1.79 -0.01; Al(s) 2.13 1.81 0.22"}}, "run_times": ["a search for a fragment's poses with the learned potential PET-MAD (101 atoms): 1,003 s on 16 vCPUs (Intel Xeon).", "a search for a step's saddles with the learned potential PET-MAD (101 atoms): 1,609 s on 16 vCPUs (Intel Xeon).", "rev-vdW-DF2 search for a saddle and its ends in our DFT code, with the learned potential PET-MAD choosing the steps, 2 runs (101 atoms): 544 to 1,062 s each on 16 vCPUs (AMD EPYC).", "rev-vdW-DF2 relaxation of a slab in our DFT code (84 atoms): 24 s on 16 vCPUs (AMD EPYC).", "rev-vdW-DF2 single point on a slab in our DFT code, with a search for lower electronic states, 3 runs (84 to 101 atoms): 22 to 315 s each on 16 vCPUs (AMD EPYC).", "r²SCAN+rVV10 single point on a slab in our DFT code, with a search for lower electronic states, 2 runs (84 to 101 atoms): 122 to 483 s each on 16 vCPUs (AMD EPYC, Intel Xeon).", "optB88-vdW single point on a slab in our DFT code, with a search for lower electronic states, 2 runs (84 to 101 atoms): 37 to 49 s each on 16 vCPUs (AMD EPYC).", "RPBE single point on a slab in our DFT code, with a search for lower electronic states, 2 runs (84 to 101 atoms): 27 to 51 s each on 16 vCPUs (AMD EPYC).", "searches for saddles and their ends with a learned potential, and not DFT (101 atoms): 48 s on one shared H100.", "rev-vdW-DF2 force constants of an adsorbate by finite differences in our DFT code, 3 runs (101 atoms): 542 to 907 s each on 16 vCPUs (AMD EPYC, Intel Xeon)."]}